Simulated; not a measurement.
{"formula": "K3CdO", "space_group": "Cm", "property": "relaxed structure and formation energy", "method": {"name": "r²SCAN+rVV10", "program": "dft"}, "notes": ["A learned potential took the relaxation's first steps, and DFT finished it. No distortion of lower symmetry was looked for, except any that an order of spins or orbitals brings, so the crystal may be unstable against one.", "The hull is built from a list of measured and predicted phases of these elements, in the same method. Most of those were relaxed by a learned potential and then loosely by DFT, which in a few left the potential's cell as it was.", "The states at the Fermi level are averaged over about 0.1 eV.", "A label such as K1 counts that element's sites, in the structure's order.", "The formation energy is relative to bcc K, hcp Cd and O₂ molecules.", "Our list of phases has no other structure of this formula, so none was compared."], "values": {"formation_energy_eV_per_atom": -0.664, "energy_above_hull_meV_per_atom": 91, "cohesive_energy_eV_per_atom": 2.05, "band_gap_eV": 0.0, "states_at_fermi_level_per_eV_per_atom": 0.28, "unenhanced_sommerfeld_coefficient_mJ_per_K2_per_mol_of_atoms": 0.65, "density_g_per_cm3": 2.51, "volume_Å3_per_atom": 32.54, "magnetic_order": "none", "dimensions_of_bonding": 3, "is_polar": true, "nearest_neighbours_Å": {"Cd–O": 2.2, "K–O": 2.51, "Cd–Cd": 3.03}, "neighbours": {"K1": "3 O (2 at 2.67 and 1 at 2.70 Å), 2 K at 3.36 Å and 3 Cd (2 at 3.50 and 1 at 3.56 Å)", "K2": "1 O at 2.53 Å, 2 K at 3.21 and 3.79 Å and 3 Cd (1 at 3.82 and 2 at 3.86 Å)", "K3": "1 O at 2.51 Å, 3 K (1 at 3.21 and 2 at 3.68 Å) and 2 Cd at 3.74 Å", "K4": "3 O (2 at 2.66 and 1 at 2.72 Å) [KO₃, flat, with angles of 102 and 155°]", "K5": "1 O at 2.54 Å, 1 K at 3.33 Å and 2 Cd at 3.34 and 3.63 Å", "K6": "2 O at 2.57 and 2.75 Å (172° apart)", "Cd1": "1 O at 2.20 Å and 2 Cd at 3.03 Å", "Cd2": "2 Cd at 3.03 Å (118° apart) and 6 K at 3.56 to 3.86 Å", "O1": "1 Cd at 2.20 Å and 5 K at 2.54 to 2.75 Å [OCdK₅ octahedron, angles 77 to 103°]", "O2": "6 K at 2.51 to 2.70 Å [OK₆ octahedron, angles 78 to 102°]"}, "lowest_mixture_of_other_formulas": [{"formula": "K2O", "space_group": "Fm-3m", "share_of_atoms": 0.6, "formation_energy_eV_per_atom": -1.214, "structure_is_from": "the Materials Project"}, {"formula": "K3Cd16", "space_group": "P4/nnc", "share_of_atoms": 0.237, "formation_energy_eV_per_atom": -0.108, "structure_is_from": "the Materials Project"}, {"formula": "K", "share_of_atoms": 0.163}], "energy_above_that_mixture_meV_per_atom": 91}, "structure": {"cell": {"a": 12.892, "b": 5.204, "c": 11.423, "beta": 121.88}, "sites": [["K", "2a", 0, 0, 0], ["K", "2a", -0.0005, 0, 0.4563], ["K", "2a", 0.2135, 0, 0.3911], ["K", "2a", 0.4901, 0, 0.1803], ["K", "2a", 0.5304, 0, 0.7453], ["K", "2a", 0.7518, 0, 0.0767], ["Cd", "2a", 0.3022, 0, 0.8039], ["Cd", "2a", 0.7567, 0, 0.6484], ["O", "2a", 0.5015, 0, 0.9489], ["O", "2a", 0.9865, 0, 0.2276]], "relaxed_in": "r²SCAN+rVV10", "before_relaxation": {"source": "a calculated one from the Alexandria database", "space_group": "Cm", "cell": {"a": 13.118, "b": 5.314, "c": 11.796, "beta": 121.71}, "sites": [["K", "2a", 0, 0, 0], ["K", "2a", 0.0022, 0, 0.4539], ["K", "2a", 0.218, 0, 0.386], ["K", "2a", 0.4939, 0, 0.1836], ["K", "2a", 0.5334, 0, 0.7511], ["K", "2a", 0.7568, 0, 0.0861], ["Cd", "2a", 0.3046, 0, 0.8125], ["Cd", "2a", 0.7567, 0, 0.6415], ["O", "2a", 0.505, 0, 0.9527], ["O", "2a", 0.9912, 0, 0.2293]]}}, "notes_on_the_results": {"notes": ["No moments survive from a start with parallel spins.", "It has no gap, as the valence and conduction bands overlap, by at least 0.28 eV."], "on_the_method": {"known_error": "On compounds with a large volume per atom in our tests, it missed measured formation enthalpies by 0.06 eV per atom and volumes by 1.7% on average. Its competing phases and elements may have used any of our builds. Put on one zero, their energies agreed within 0.13 meV per atom in nine of ten, but about one magnetic run in fifty ended in another state."}}, "run_times": {"relaxation_and_ground_state": ["The learned potential PET-MAD, first guess at the structure, which DFT may not use (10 atoms): 20 s on 4 vCPUs (AMD EPYC).", "r²SCAN+rVV10 single point (10 atoms, 30 k-points, spin-polarised): 50 s on 4 vCPUs (Intel Xeon).", "r²SCAN+rVV10 single point, 3 runs (10 atoms): from 12 s (120 k-points, light settings) to 21 s (320 k-points) on 16 vCPUs (Intel Xeon), summing to 51 s.", "r²SCAN+rVV10 relaxation (10 atoms, 120 k-points, 4 steps): 20 s on 16 vCPUs (Intel Xeon).", "r²SCAN+rVV10 single point with band energies, 2 runs (10 atoms, 144 k-points): 15 s (bands at 37 k-points) and 26 s (bands at 225 k-points) on 16 vCPUs (Intel Xeon).", "Together these used 35 vCPU-minutes."]}}